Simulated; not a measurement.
{"formula": "La2Rh3GaGe4", "space_group": "P-4m2", "property": "Bader charges", "method": {"name": "r²SCAN, with Bader's analysis of the density", "program": "our DFT code", "known_error": "In our tests on over 100 crystals, our DFT code's and VASP's mean charges of an element differed by 0.01 e in the median, and by about 0.3 e at most, in perchlorates, where our DFT code's match a calculation with all the electrons."}, "notes": ["Sites are numbered by element in the order of the structure's list, and are given only where an element's atoms differ by 0.05 e or more.", "A Bader charge is not an oxidation state: in a salt it's usually smaller, and in an alloy it also counts how the atoms share the space.", "Our own script averages the atoms' charges, and gives any maximum of the density on a bond between two like atoms of a non-metal or metalloid to those atoms.", "Electrons between the atoms, as in an electride, count as an atom's unless the density has a maximum there."], "values": {"mean_charges_e": {"La": 1.57, "Rh": -0.89, "Ga": 0.11, "Ge": -0.14}, "charges_of_unlike_sites_e": {"Rh1": -0.76, "Rh2": -0.95, "Ge1": 0.05, "Ge2": 0.04, "Ge3": -0.34}, "mean_basin_volumes_Å3": {"La": 21.2, "Rh": 20.4, "Ga": 16.6, "Ge": 17.5}}, "structure": {"cell": {"a": 4.31, "c": 10.23}, "sites": [["La", "2g", 0, 0.5, 0.2563], ["Rh", "1a", 0, 0, 0], ["Rh", "2g", 0, 0.5, 0.6199], ["Ga", "1b", 0.5, 0.5, 0], ["Ge", "1c", 0.5, 0.5, 0.5], ["Ge", "1d", 0, 0, 0.5], ["Ge", "2g", 0, 0.5, 0.8594]], "relaxed_in": "r²SCAN", "starting_structure": "a calculated one from the Alexandria database"}, "ground_state": {"method": "r²SCAN", "program": "our DFT code", "energy_above_hull_meV_per_atom": 57, "magnetic_order": "none"}, "run_times": {"this_property": ["Our DFT code, r²SCAN single point with Bader charges (10 atoms, 486 k-points): 57 s on 4 vCPUs (AMD EPYC)."]}}